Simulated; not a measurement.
{"property": "binding energies and charge levels of a defect pair", "host": "β-Si₃N₄", "formula": "Si3N4", "space_group": "P6_3/m", "defect": "Al on a site of Si next to Ti on a site of Si", "symbol": "Al_Si–Ti_Si", "method": "The defects' values and the gaps are calculated by DFT, and not measured. The main ones are the hybrid HSE06's, with PBE0's and r²SCAN's beside them where those were obtained. The program is the DFT code, a plane-wave PAW code, at 420 eV, with one mean-value k-point in each supercell. In every functional the cell is held at r²SCAN's lattice, and the host's sites and the distances between them are r²SCAN's. At each charge r²SCAN relaxed many starts in the small cell (sites, bonds made or broken, spins and random moves), and the best of those in the main cell. HSE06 then relaxed the best few at the charges that might be stable, with further starts where a carrier might settle on one atom. PBE0, whose gap is wider, relaxed HSE06's lowest states again. Charged cells have Kumagai and Oba's correction (Phys. Rev. B 89, 195205), by our own code, with the static permittivity. Band edges are the perfect crystal's in the same functional, a hybrid's from a coarse mesh plus r²SCAN's change to a fine one, and they aren't shifted to the measured gap. As a check of the size, r²SCAN's lowest structures were relaxed again in the large cell. There is no spin–orbit coupling, dispersion term or vibrational energy. Each run's spin is collinear and fixed. Open shells with no net spin were tried only on dangling bonds in a covalent crystal, or where some moments had turned over by themselves. Holes on separate anions were mostly tried only with parallel spins, so their net spin is undecided.", "known_error": "Against 60 measured levels of pairs, most of them in Si and none a deep one in an oxide, this method's HSE06 missed by 0.09 eV on average and by at most 0.42, so close levels or spins may be in the wrong order, and 14 of the 60 came out metastable or at or beyond a band's edge. Against 18 measured binding energies HSE06 missed by 0.21 eV on average and by at most 0.74, nearly always binding too strongly. Other functionals' values weren't checked against measurements. Levels in wide-gap oxides and nitrides are probably less sure, since they move with the share of exact exchange. The large cell moved about 95% of r²SCAN's levels and bindings by 0.09 eV or less, though it tends to move a layered host's further. Searching 61 defects again, with three times the random moves, found a lower state in HSE06 for 5 of them, by 0.2 to 0.5 eV, and at 7 of 183 stable charges.", "definitions": "The two parts are nearest neighbours of their kinds of site, and an interstitial lies beside its partner or on an atom beside it. A binding energy is the separate parts' energy less the pair's, so it's positive where they attract. At a fixed charge the parts share it in the cheapest way that their counted states allow, which may leave a hole (h⁺) or an electron (e⁻) to the crystal. At a given Fermi level each has its own stable charge, and electrons come and go at that level. A neutral defect is the lowest of its neutral state and its charged ones with their carriers given to the crystal, at the band's edge or self-trapped. Each charge has the lowest sites, shape and spin that were found for it, so a level may join states on unlike sites. Levels are thermodynamic. Stable charges, structures and unlabelled values are HSE06's. A level at or just beyond an edge is of a localised state, and may lie inside the real gap, above all where HSE06's is too narrow. Another functional's values are for the same charges, from its own valence band, and may lie outside its own gap. They're left out where no such state was obtained in it, or its lowest isn't counted. A state isn't counted if a carrier has over 30% of its weight spread on the far half of the atoms, so shallow, hydrogen-like levels are missing, and such a donor or acceptor shows as charged across the gap. Nor is one in which the host breaks down at an extreme charge, by joining its anions with more holes than the parts bring or by further atoms leaving their sites, though most that have a milder charge's shape do count, as do most pairs with v_O at +2. Such states weren't searched in full. A state's energy is its cell's less the perfect cell's, with its electrons exchanged at the valence band's top and no reservoir for its atoms. Its nearest atoms are in Å from its middle. An atom's moment is the spin in its share of the cell, which can be a neighbour's dangling bond's. A small v is a vacancy.", "notes_with_values_in_HSE06_unless_they_name_another_method": [], "band_gap_eV": {"HSE06": 5.78, "PBE0": 6.54, "r2SCAN": 4.99}, "binding_energies": {"at_fixed_charge": [{"reaction": "Al_Si(0) + Ti_Si(0) → Al_Si–Ti_Si(0)", "binding_eV": {"HSE06": -0.03, "PBE0": -0.03}}, {"reaction": "Al_Si(-1) + Ti_Si(0) → Al_Si–Ti_Si(-1)", "binding_eV": {"HSE06": 0.02, "PBE0": 0.02, "r2SCAN": 0.01, "r2SCAN_in_the_large_cell": 0.0}}, {"reaction": "Al_Si(-1) + Ti_Si(-1) → Al_Si–Ti_Si(-2)", "binding_eV": {"HSE06": -0.69, "PBE0": -0.69, "r2SCAN": -0.65, "r2SCAN_in_the_large_cell": -0.67}}], "by_fermi_level_in_HSE06": [{"fermi_level": "the valence band's top", "reaction": "Al_Si(0) + Ti_Si(0) → Al_Si–Ti_Si(0)", "binding_eV": {"HSE06": -0.03}}, {"fermi_level": "mid-gap", "reaction": "Al_Si(-1) + Ti_Si(0) → Al_Si–Ti_Si(-1)", "binding_eV": {"HSE06": 0.02}}, {"fermi_level": "the conduction band's bottom", "reaction": "Al_Si(-1) + Ti_Si(-2) → Al_Si–Ti_Si(-2) + e⁻", "binding_eV": {"HSE06": -1.06}}], "between_neutral_defects_in_HSE06": {"binding_eV": {"HSE06": -0.03}, "with_their_carriers_in_the_crystal": []}, "further_apart_in_r2SCAN": {"charge": -1, "about": "Some pairings beyond nearest neighbours, on the nearest pair's kinds of site, each relaxed once at its spin, with no search. A negative energy means that it's bound more strongly.", "pairings": [{"sites_apart_Å": 3.89, "energy_above_the_nearest_pair_eV": {"r2SCAN": -0.1}}]}}, "stable_charges_in_HSE06": [0, -1, -2], "charge_transition_levels": [{"transition": "(0/-1)", "above_valence_band_eV": {"HSE06": 0.55, "PBE0": 0.92}, "below_conduction_band_in_HSE06_eV": 5.23}, {"transition": "(-1/-2)", "above_valence_band_eV": {"HSE06": 4.31, "PBE0": 4.69, "r2SCAN": 3.89, "r2SCAN_in_the_large_cell": 3.91}, "below_conduction_band_in_HSE06_eV": 1.47}], "parts_alone": {"Al_Si": {"stable_charges_in_HSE06": [0, -1], "charge_transition_levels": [{"transition": "(0/-1)", "above_valence_band_eV": {"HSE06": 0.59, "PBE0": 0.97, "r2SCAN": 0.18, "r2SCAN_in_the_large_cell": 0.17}, "below_conduction_band_in_HSE06_eV": 5.18}]}, "Ti_Si": {"stable_charges_in_HSE06": [0, -1, -2], "charge_transition_levels": [{"transition": "(0/-1)", "above_valence_band_eV": {"HSE06": 3.6, "PBE0": 3.98, "r2SCAN": 3.22, "r2SCAN_in_the_large_cell": 3.24}, "below_conduction_band_in_HSE06_eV": 2.18}, {"transition": "(-1/-2)", "above_valence_band_eV": {"HSE06": 5.4, "PBE0": 5.79, "r2SCAN": 4.75, "r2SCAN_in_the_large_cell": 4.78}, "below_conduction_band_in_HSE06_eV": 0.38}]}}, "states": [{"method": "HSE06", "charge": 1, "stable_for_fermi_levels_eV": null, "net_spin_μB": 2, "structure": "One Al lies on a 4-fold site of Si, with 4 N at 1.80 to 1.90 Å. One Ti lies on a 4-fold site of Si, with 4 N at 1.81 to 1.97 Å. Those two atoms are 3.09 Å apart. Its largest moments, in μB, are 0.67 on N and 0.58 on N.", "energy_eV": {"HSE06": -1762.272}, "of_which_Kumagai_Oba_correction_eV": 0.225}, {"method": "HSE06", "charge": 0, "stable_for_fermi_levels_eV": [0.0, 0.55], "net_spin_μB": 1, "structure": "One Al lies on a 4-fold site of Si, with 4 N at 1.81 to 1.90 Å. One Ti lies on a 4-fold site of Si, with 4 N at 1.83 to 1.89 Å. Those two atoms are 3.10 Å apart. Its largest moments, in μB, are 0.67 on N.", "energy_eV": {"HSE06": -1762.401}, "of_which_Kumagai_Oba_correction_eV": 0, "nearest_atoms": ["Al 0.10 -1.36 0.74", "Ti -0.10 1.36 -0.74", "N -1.31 -2.49 0.72", "N 0.14 -0.45 -0.83", "N 0.14 -0.40 2.28", "N 1.67 1.99 -0.73", "N -0.96 1.79 -2.36", "N -0.95 1.77 0.89", "N 1.61 -2.51 0.74"], "next_state_found": {"method": "HSE06", "higher_by_eV": {"HSE06": 0.03}, "net_spin_μB": 1, "structure": "One Ti lies on a 4-fold site of Si, with 4 N at 1.80 to 1.93 Å. One Al lies on a 4-fold site of Si, with 4 N at 1.80 to 1.91 Å. Those two atoms are 2.95 Å apart. Its largest moments, in μB, are 0.64 on N and 0.19 on N."}}, {"method": "HSE06", "charge": -1, "stable_for_fermi_levels_eV": [0.55, 4.31], "net_spin_μB": 0, "structure": "One Al lies on a 4-fold site of Si, with 4 N at 1.82 to 1.84 Å. One Ti lies on a 4-fold site of Si, with 4 N at 1.82 to 1.89 Å. Those two atoms are 3.12 Å apart.", "energy_eV": {"HSE06": -1761.854}, "of_which_Kumagai_Oba_correction_eV": 0.155, "nearest_atoms": ["Al 0.14 -1.37 0.74", "Ti -0.14 1.37 -0.74", "N 0.10 -0.43 -0.84", "N 1.58 -2.48 0.72", "N -1.34 -2.44 0.72", "N 0.11 -0.37 2.28", "N 1.63 2.02 -0.73", "N -0.99 1.82 -2.36", "N -0.99 1.80 0.89"], "next_state_found": {"method": "HSE06", "higher_by_eV": {"HSE06": 0.06}, "net_spin_μB": 0, "structure": "One Al lies on a 4-fold site of Si, with 4 N at 1.82 to 1.83 Å. One Ti lies on a 4-fold site of Si, with 4 N at 1.81 to 1.89 Å. Those two atoms are 3.09 Å apart."}}, {"method": "HSE06", "charge": -2, "stable_for_fermi_levels_eV": [4.31, 5.78], "net_spin_μB": 1, "structure": "One Al lies on a 4-fold site of Si, with 4 N at 1.80 to 1.85 Å. One Ti lies on a 4-fold site of Si, with 4 N at 1.91 to 1.95 Å. Those two atoms are 3.16 Å apart. Its largest moments, in μB, are 0.80 on Ti.", "energy_eV": {"HSE06": -1757.548}, "of_which_Kumagai_Oba_correction_eV": 0.728, "nearest_atoms": ["Al 0.14 -1.40 0.72", "Ti -0.14 1.40 -0.72", "N 0.08 -0.50 -0.83", "N 1.59 -2.54 0.75", "N -1.32 -2.52 0.74", "N 0.13 -0.43 2.30", "N 1.70 2.01 -0.71", "N -0.99 1.79 -2.43", "N -0.99 1.78 0.99"], "next_state_found": {"method": "HSE06", "higher_by_eV": {"HSE06": 0.17}, "net_spin_μB": 1, "structure": "One Al lies on a 4-fold site of Si, with 4 N at 1.77 to 1.84 Å. One Ti lies on a 4-fold site of Si, with 4 N at 1.87 to 2.00 Å. Those two atoms are 2.97 Å apart. Its largest moments, in μB, are 0.84 on Ti."}}, {"method": "HSE06", "charge": -3, "stable_for_fermi_levels_eV": null, "net_spin_μB": 0, "structure": "One Al lies on a 4-fold site of Si, with 4 N at 1.81 to 1.85 Å. One Ti lies 0.34 Å from a 4-fold site of Si, with 4 N at 1.92 to 1.97 Å. Those two atoms are 3.23 Å apart.", "energy_eV": {"HSE06": -1751.7}, "of_which_Kumagai_Oba_correction_eV": 1.641}, {"method": "HSE06", "charge": -4, "stable_for_fermi_levels_eV": null, "net_spin_μB": 1, "structure": "One Ti lies 0.40 Å from a 4-fold site of Si, with 4 N at 1.93 to 2.06 Å. One Al lies on a 4-fold site of Si, with 4 N at 1.78 to 1.86 Å. Those two atoms are 3.25 Å apart. Its largest moments, in μB, are 0.76 on Ti.", "energy_eV": {"HSE06": -1745.281}, "of_which_Kumagai_Oba_correction_eV": 2.973}, {"method": "HSE06", "charge": -5, "stable_for_fermi_levels_eV": null, "net_spin_μB": 0, "structure": "One Al lies on a 4-fold site of Si, with 4 N at 1.79 to 1.86 Å. One Ti lies 0.45 Å from a 4-fold site of Si, with 4 N at 1.98 to 2.08 Å and 1 Si at 2.55 Å. Those two atoms are 3.38 Å apart. Of the host's other atoms, these have drawn together: Si–Si from 3.00 to 2.42 Å. Of the host's other atoms, these have drawn apart: Si–N from 1.73 to 2.71 Å.", "energy_eV": {"HSE06": -1738.847}, "of_which_Kumagai_Oba_correction_eV": 4.644}], "search": {"charges_tried": [-5, -4, -3, -2, -1, 0, 1, 2, 3], "r2SCAN_relaxations_in_the_small_cell": 500, "r2SCAN_relaxations_in_the_main_cell": 42, "HSE06_relaxations": 22}, "host_crystal": {"lattice": "relaxed in r²SCAN", "primitive_cell_Å": ["0.0000 0.0000 -2.9056", "3.8027 -6.5865 0.0000", "-7.6055 0.0000 0.0000"], "atoms_Å": ["Si -4.0126 -3.9121 -2.1792", "Si 0.2099 -2.6744 -0.7264", "Si 1.3817 -5.4311 -0.7264", "Si -5.1844 -1.1554 -2.1792", "Si -2.2112 -1.5190 -2.1792", "Si -1.5916 -5.0676 -0.7264", "N -3.8027 -2.1955 -2.1792", "N 0.0000 -4.3910 -0.7264", "N -2.4278 -4.6168 -2.1792", "N -1.3750 -1.9697 -0.7264", "N -4.8211 -4.4109 -0.7264", "N 1.0184 -2.1756 -2.1792", "N 1.4094 -6.3806 -2.1792", "N -5.2121 -0.2059 -0.7264"], "static_permittivity_in_r2SCAN_xx_yy_zz": [7.7, 7.7, 7.7], "supercells": {"small": {"atoms": 84, "nearest_image_Å": 9.6}, "main": {"atoms": 168, "nearest_image_Å": 13.2, "matrix": [[0, 2, 1], [0, 1, -1], [-4, -1, 0]], "k_point": [0.105, -0.188, -0.292]}, "large": {"atoms": 336, "nearest_image_Å": 16.3}}}, "run_times": ["search of many r²SCAN relaxations, four at a time, in the small cell, 12 runs (84 atoms): 623 to 1,233 s each on 16 vCPUs (AMD EPYC, Intel Xeon).", "r²SCAN relaxation, in the main cell, 44 runs: 46 to 183 s each on 8 vCPUs (AMD EPYC, Intel Xeon).", "HSE06 band edges, in the primitive cell (14 atoms): 13 s on 32 vCPUs (AMD EPYC).", "r²SCAN band edges, in the primitive cell, 2 runs (14 atoms): 4 to 16 s each on 32 vCPUs (AMD EPYC).", "HSE06 relaxation, in the main cell, 23 runs: 5 to 20 s each on one H100.", "r²SCAN relaxation, in the large cell: 35 s on 32 vCPUs (AMD EPYC).", "r²SCAN relaxation, in the large cell, 4 runs: 5 to 12 s each on one H100.", "PBE0 relaxation, in the main cell, 6 runs: 5 to 10 s each on one H100.", "PBE0 band edges, in the primitive cell (14 atoms): 11 s on 32 vCPUs (AMD EPYC)."]}